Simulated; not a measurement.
{"series": "A free film of HfO2 with faces that come from the fluorite cube's {111}, 2 layers of cations thick, at its crystal's own lattice, bare", "what_changes": "the phase and its face", "about": "These values are gathered from the members' own records, and the series may have further members that aren't given here. A pair of members is compared in the methods that have both. The methods disagree on it if two put it in opposite orders, each by more than any stated margin, and it's otherwise too close to tell if one is within that margin. Signs are counted likewise. A percentage is null where the mean size is within the margin. Agreement between methods doesn't show that they're right.", "quantities": [{"quantity": "the mean surface energy of its two faces, in J/m²", "methods_and_checks": ["Single points, in VASP unless another code is named, on r²SCAN+rVV10 structures that the learned potential PET-MAD searched, at 0 K with static nuclei. One-shot HSE06 is HSE06's energy and levels on r²SCAN+rVV10's orbitals, without self-consistency. r²SCAN+rVV10's bare surface energies, as means over Wulff shapes, against 17 measured on oxides, nearly all by calorimetry on powders: 28% off on average (our mark is 25%), and 7 are too large in size; the changes between them are 79% off (mark 50%), and 37 of 49 go the right way. This missed our marks. The measurements disagree too: monoclinic ZrO2 has 3.45 J/m² by its heat of solution (Radha et al., 2009), and 1.93 by that of adsorbing water (Drazin and Castro, 2015). r²SCAN+rVV10's shifts of the outer atoms, against 18 from diffraction on TiO2, Al2O3, MgO and ZnO: 64% off on average (our mark is 40%), and 12 are too large in size; 16 of 18 have the right sign. This missed our marks. A search with twice the effort, from another seed, found a lower form, by over 0.02 J/m², in 0 of 40 bare films that keep their phase. The largest gain was 0.00 J/m², or 0% of their mean surface energy. The records give the forms so found, but a film with no such start may have missed as much."], "members": [{"member": "antipolar orthorhombic (Pbca), (211)", "note": "A film that we count as having left this phase is 0.06 J/m² lower in r²SCAN+rVV10.", "r²SCAN+rVV10": 1.621, "r²SCAN": 1.375, "PBEsol": 1.296, "LDA": 1.544, "one-shot HSE06": 1.24}, {"member": "cubic (Fm-3m), (111)", "r²SCAN+rVV10": 1.299, "r²SCAN": 1.057, "PBEsol": 1.01, "LDA": 1.26, "one-shot HSE06": 0.951, "HSE06": 0.948}, {"member": "cubic P-43m (the rhombohedral R3m phase before any strain), (111)", "note": "It has left its phase, as it was cut. Its cut leaves two unlike faces."}, {"member": "monoclinic (P2₁/c), (-111)", "r²SCAN+rVV10": 1.458, "r²SCAN": 1.229, "PBEsol": 1.148, "LDA": 1.365, "one-shot HSE06": 1.098, "HSE06": 1.094, "PBEsol in Quantum ESPRESSO": 1.16}, {"member": "monoclinic (P2₁/c), (111)", "r²SCAN+rVV10": 1.682, "r²SCAN": 1.456, "PBEsol": 1.371, "LDA": 1.615, "one-shot HSE06": 1.324, "HSE06": 1.32}, {"member": "non-polar orthorhombic (Pbcn), (111)", "note": "A film that we count as having left this phase is 0.10 J/m² lower in r²SCAN+rVV10.", "r²SCAN+rVV10": 1.669, "r²SCAN": 1.462, "PBEsol": 1.346, "LDA": 1.55, "one-shot HSE06": 1.333, "HSE06": 1.329}, {"member": "polar orthorhombic (Pca2₁), (111)", "note": "Its faces have over 11 μC/cm² of uncancelled charge. Its polar shift is only rough, and can be off by up to 40% of the crystal's. It's taken from its middle cations' bonded anions alone, as the film is too thin or too rearranged for their whole cages."}, {"member": "polar orthorhombic (Pmn2₁), (011)", "note": "It has left its phase, as it was cut."}, {"member": "polar orthorhombic (Pmn2₁), (110)", "note": "Its polar shift is only rough, and can be off by up to 40% of the crystal's. It's taken from its middle cations' bonded anions alone, as the film is too thin or too rearranged for their whole cages.", "r²SCAN+rVV10": 1.618, "r²SCAN": 1.385, "PBEsol": 1.31, "LDA": 1.552, "one-shot HSE06": 1.267, "HSE06": 1.264}, {"member": "rhombohedral (R3), (111)", "note": "It has left its phase, as it was cut."}, {"r²SCAN+rVV10": 1.478, "r²SCAN": 1.249, "PBEsol": 1.178, "LDA": 1.413, "one-shot HSE06": 1.14, "HSE06": 1.137}], "agreement": {"margin": 0.02, "all methods": {"on_each_member's_sign": {"agree": 7, "disagree": 0}, "on_each_pair's_order": {"agree": 16, "disagree": 0, "too_close_to_tell": 5}}, "r²SCAN against r²SCAN+rVV10": {"on_each_member's_sign": {"agree": 7, "disagree": 0}, "on_each_pair's_order": {"agree": 18, "disagree": 0, "too_close_to_tell": 3}, "mean_difference": -0.23, "mean_absolute_difference_as_percent_of_the_mean_size": 14.9, "mean_absolute_difference_in_changes_between_members_as_percent_of_their_mean_size": 8.9}, "PBEsol against r²SCAN+rVV10": {"on_each_member's_sign": {"agree": 7, "disagree": 0}, "on_each_pair's_order": {"agree": 18, "disagree": 0, "too_close_to_tell": 3}, "mean_difference": -0.309, "mean_absolute_difference_as_percent_of_the_mean_size": 20.0, "mean_absolute_difference_in_changes_between_members_as_percent_of_their_mean_size": 9.2}, "LDA against r²SCAN+rVV10": {"on_each_member's_sign": {"agree": 7, "disagree": 0}, "on_each_pair's_order": {"agree": 16, "disagree": 0, "too_close_to_tell": 5}, "mean_difference": -0.0751, "mean_absolute_difference_as_percent_of_the_mean_size": 4.9, "mean_absolute_difference_in_changes_between_members_as_percent_of_their_mean_size": 17.9}, "one-shot HSE06 against r²SCAN+rVV10": {"on_each_member's_sign": {"agree": 7, "disagree": 0}, "on_each_pair's_order": {"agree": 18, "disagree": 0, "too_close_to_tell": 3}, "mean_difference": -0.353, "mean_absolute_difference_as_percent_of_the_mean_size": 22.8, "mean_absolute_difference_in_changes_between_members_as_percent_of_their_mean_size": 11.0}, "HSE06 against r²SCAN+rVV10": {"on_each_member's_sign": {"agree": 6, "disagree": 0}, "on_each_pair's_order": {"agree": 13, "disagree": 0, "too_close_to_tell": 2}, "mean_difference": -0.352, "mean_absolute_difference_as_percent_of_the_mean_size": 22.9, "mean_absolute_difference_in_changes_between_members_as_percent_of_their_mean_size": 6.9}}}, {"quantity": "the film's energy over the compound's usual crystal, in meV per cation", "methods_and_checks": ["Single points, in VASP unless another code is named, on r²SCAN+rVV10 structures that the learned potential PET-MAD searched, at 0 K with static nuclei. One-shot HSE06 is HSE06's energy and levels on r²SCAN+rVV10's orbitals, without self-consistency. r²SCAN+rVV10's bare surface energies, as means over Wulff shapes, against 17 measured on oxides, nearly all by calorimetry on powders: 28% off on average (our mark is 25%), and 7 are too large in size; the changes between them are 79% off (mark 50%), and 37 of 49 go the right way. This missed our marks. The measurements disagree too: monoclinic ZrO2 has 3.45 J/m² by its heat of solution (Radha et al., 2009), and 1.93 by that of adsorbing water (Drazin and Castro, 2015). r²SCAN+rVV10's shifts of the outer atoms, against 18 from diffraction on TiO2, Al2O3, MgO and ZnO: 64% off on average (our mark is 40%), and 12 are too large in size; 16 of 18 have the right sign. This missed our marks. A search with twice the effort, from another seed, found a lower form, by over 0.02 J/m², in 0 of 40 bare films that keep their phase. The largest gain was 0.00 J/m², or 0% of their mean surface energy. The records give the forms so found, but a film with no such start may have missed as much."], "members": [{"member": "antipolar orthorhombic (Pbca), (211)", "note": "A film that we count as having left this phase is 0.06 J/m² lower in r²SCAN+rVV10.", "r²SCAN+rVV10": 1155.6, "r²SCAN": 1003.9, "PBEsol": 946.7, "LDA": 1106.3, "one-shot HSE06": 922.3}, {"member": "cubic (Fm-3m), (111)", "r²SCAN+rVV10": 1094.6, "r²SCAN": 958.9, "PBEsol": 897.0, "LDA": 1030.7, "one-shot HSE06": 890.7, "HSE06": 888.2}, {"member": "cubic P-43m (the rhombohedral R3m phase before any strain), (111)", "note": "It has left its phase, as it was cut. Its cut leaves two unlike faces.", "r²SCAN+rVV10": 1131.3, "r²SCAN": 993.6, "PBEsol": 931.5, "LDA": 1070.5, "one-shot HSE06": 927.3, "HSE06": 924.7}, {"member": "monoclinic (P2₁/c), (-111)", "r²SCAN+rVV10": 990.7, "r²SCAN": 835.6, "PBEsol": 780.1, "LDA": 927.7, "one-shot HSE06": 746.4, "HSE06": 743.8}, {"member": "monoclinic (P2₁/c), (111)", "r²SCAN+rVV10": 1275.4, "r²SCAN": 1104.1, "PBEsol": 1039.5, "LDA": 1224.9, "one-shot HSE06": 1004.1, "HSE06": 1001.1}, {"member": "non-polar orthorhombic (Pbcn), (111)", "note": "A film that we count as having left this phase is 0.10 J/m² lower in r²SCAN+rVV10.", "r²SCAN+rVV10": 1373.5, "r²SCAN": 1190.6, "PBEsol": 1143.3, "LDA": 1348.4, "one-shot HSE06": 1066.5, "HSE06": 1063.3}, {"member": "polar orthorhombic (Pca2₁), (111)", "note": "Its faces have over 11 μC/cm² of uncancelled charge. Its polar shift is only rough, and can be off by up to 40% of the crystal's. It's taken from its middle cations' bonded anions alone, as the film is too thin or too rearranged for their whole cages.", "r²SCAN+rVV10": 1168.6, "r²SCAN": 1016.8, "PBEsol": 959.7, "LDA": 1117.8, "one-shot HSE06": 933.4, "HSE06": 930.8}, {"member": "polar orthorhombic (Pmn2₁), (011)", "note": "It has left its phase, as it was cut.", "r²SCAN+rVV10": 1022.6, "r²SCAN": 868.9, "PBEsol": 815.9, "LDA": 964.8, "one-shot HSE06": 780.0, "HSE06": 777.4}, {"member": "polar orthorhombic (Pmn2₁), (110)", "note": "Its polar shift is only rough, and can be off by up to 40% of the crystal's. It's taken from its middle cations' bonded anions alone, as the film is too thin or too rearranged for their whole cages.", "r²SCAN+rVV10": 1287.5, "r²SCAN": 1133.4, "PBEsol": 1068.6, "LDA": 1230.5, "one-shot HSE06": 1058.3, "HSE06": 1055.3}, {"member": "rhombohedral (R3), (111)", "note": "It has left its phase, as it was cut.", "r²SCAN+rVV10": 1099.2, "r²SCAN": 963.3, "PBEsol": 901.3, "LDA": 1035.6, "one-shot HSE06": 896.9, "HSE06": 894.4}, {"r²SCAN+rVV10": 1158.7, "r²SCAN": 1018.4, "PBEsol": 956.5, "LDA": 1100.3, "one-shot HSE06": 950.9, "HSE06": 948.2}], "agreement": {"margin": 3.0, "all methods": {"on_each_member's_sign": {"agree": 11, "disagree": 0}, "on_each_pair's_order": {"agree": 52, "disagree": 3}}, "r²SCAN against r²SCAN+rVV10": {"on_each_member's_sign": {"agree": 11, "disagree": 0}, "on_each_pair's_order": {"agree": 54, "disagree": 0, "too_close_to_tell": 1}, "mean_difference": -152.0, "mean_absolute_difference_as_percent_of_the_mean_size": 13.1, "mean_absolute_difference_in_changes_between_members_as_percent_of_their_mean_size": 12.5}, "PBEsol against r²SCAN+rVV10": {"on_each_member's_sign": {"agree": 11, "disagree": 0}, "on_each_pair's_order": {"agree": 55, "disagree": 0}, "mean_difference": -211.0, "mean_absolute_difference_as_percent_of_the_mean_size": 18.2, "mean_absolute_difference_in_changes_between_members_as_percent_of_their_mean_size": 10.8}, "LDA against r²SCAN+rVV10": {"on_each_member's_sign": {"agree": 11, "disagree": 0}, "on_each_pair's_order": {"agree": 54, "disagree": 1}, "mean_difference": -54.6, "mean_absolute_difference_as_percent_of_the_mean_size": 4.7, "mean_absolute_difference_in_changes_between_members_as_percent_of_their_mean_size": 8.4}, "one-shot HSE06 against r²SCAN+rVV10": {"on_each_member's_sign": {"agree": 11, "disagree": 0}, "on_each_pair's_order": {"agree": 53, "disagree": 2}, "mean_difference": -235.0, "mean_absolute_difference_as_percent_of_the_mean_size": 20.2, "mean_absolute_difference_in_changes_between_members_as_percent_of_their_mean_size": 26.9}, "HSE06 against r²SCAN+rVV10": {"on_each_member's_sign": {"agree": 10, "disagree": 0}, "on_each_pair's_order": {"agree": 44, "disagree": 1}, "mean_difference": -237.0, "mean_absolute_difference_as_percent_of_the_mean_size": 20.5, "mean_absolute_difference_in_changes_between_members_as_percent_of_their_mean_size": 26.9}}}, {"quantity": "the film's gap, in eV", "methods_and_checks": ["Single points, in VASP unless another code is named, on r²SCAN+rVV10 structures that the learned potential PET-MAD searched, at 0 K with static nuclei. One-shot HSE06 is HSE06's energy and levels on r²SCAN+rVV10's orbitals, without self-consistency. The crystals' ionisation energies in HSE06, one-shot or self-consistent, against 9 from photoemission on oxides and GaN: 7% off on average (our mark is 10%), and 3 are too large in size; the changes between them are 71% off (mark 50%), and 24 of 27 go the right way. This missed our marks. A search with twice the effort, from another seed, found a lower form, by over 0.02 J/m², in 0 of 40 bare films that keep their phase. The largest gain was 0.00 J/m², or 0% of their mean surface energy. The records give the forms so found, but a film with no such start may have missed as much. One-shot gaps are wider than self-consistent ones by 10% in TiO2, 32% in CeO2, and within 5% of them in our other compounds that had both."], "members": [{"member": "antipolar orthorhombic (Pbca), (211)", "note": "A film that we count as having left this phase is 0.06 J/m² lower in r²SCAN+rVV10.", "r²SCAN+rVV10": 4.31, "one-shot HSE06": 5.52}, {"member": "cubic (Fm-3m), (111)", "r²SCAN+rVV10": 5.05, "one-shot HSE06": 6.31, "HSE06": 6.2}, {"member": "cubic P-43m (the rhombohedral R3m phase before any strain), (111)", "note": "It has left its phase, as it was cut. Its cut leaves two unlike faces.", "r²SCAN+rVV10": 5.01, "one-shot HSE06": 6.28, "HSE06": 6.16}, {"member": "monoclinic (P2₁/c), (-111)", "r²SCAN+rVV10": 4.41, "one-shot HSE06": 5.52, "HSE06": 5.4}, {"member": "monoclinic (P2₁/c), (111)", "r²SCAN+rVV10": 4.69, "one-shot HSE06": 5.82, "HSE06": 5.69}, {"member": "non-polar orthorhombic (Pbcn), (111)", "note": "A film that we count as having left this phase is 0.10 J/m² lower in r²SCAN+rVV10.", "r²SCAN+rVV10": 4.38, "one-shot HSE06": 5.47, "HSE06": 5.34}, {"member": "polar orthorhombic (Pca2₁), (111)", "note": "Its faces have over 11 μC/cm² of uncancelled charge. Its polar shift is only rough, and can be off by up to 40% of the crystal's. It's taken from its middle cations' bonded anions alone, as the film is too thin or too rearranged for their whole cages.", "r²SCAN+rVV10": 4.3, "one-shot HSE06": 5.45, "HSE06": 5.27}, {"member": "polar orthorhombic (Pmn2₁), (011)", "note": "It has left its phase, as it was cut.", "r²SCAN+rVV10": 4.47, "one-shot HSE06": 5.59, "HSE06": 5.45}, {"member": "polar orthorhombic (Pmn2₁), (110)", "note": "Its polar shift is only rough, and can be off by up to 40% of the crystal's. It's taken from its middle cations' bonded anions alone, as the film is too thin or too rearranged for their whole cages.", "r²SCAN+rVV10": 4.33, "one-shot HSE06": 5.54, "HSE06": 5.4}, {"member": "rhombohedral (R3), (111)", "note": "It has left its phase, as it was cut.", "r²SCAN+rVV10": 5.05, "one-shot HSE06": 6.31, "HSE06": 6.2}, {"r²SCAN+rVV10": 4.97, "one-shot HSE06": 6.24, "HSE06": 6.09}], "agreement": {"margin": 0.05, "all methods": {"on_each_member's_sign": {"agree": 11, "disagree": 0}, "on_each_pair's_order": {"agree": 40, "disagree": 0, "too_close_to_tell": 15}}, "one-shot HSE06 against r²SCAN+rVV10": {"on_each_member's_sign": {"agree": 11, "disagree": 0}, "on_each_pair's_order": {"agree": 41, "disagree": 0, "too_close_to_tell": 14}, "mean_difference": 1.19, "mean_absolute_difference_as_percent_of_the_mean_size": 25.7, "mean_absolute_difference_in_changes_between_members_as_percent_of_their_mean_size": 22.3}, "HSE06 against r²SCAN+rVV10": {"on_each_member's_sign": {"agree": 10, "disagree": 0}, "on_each_pair's_order": {"agree": 35, "disagree": 0, "too_close_to_tell": 10}, "mean_difference": 1.05, "mean_absolute_difference_as_percent_of_the_mean_size": 22.6, "mean_absolute_difference_in_changes_between_members_as_percent_of_their_mean_size": 25.4}}}, {"quantity": "the crystal's ionisation energy through the film's faces, as their mean, in eV", "methods_and_checks": ["Single points, in VASP unless another code is named, on r²SCAN+rVV10 structures that the learned potential PET-MAD searched, at 0 K with static nuclei. One-shot HSE06 is HSE06's energy and levels on r²SCAN+rVV10's orbitals, without self-consistency. The crystals' ionisation energies in HSE06, one-shot or self-consistent, against 9 from photoemission on oxides and GaN: 7% off on average (our mark is 10%), and 3 are too large in size; the changes between them are 71% off (mark 50%), and 24 of 27 go the right way. This missed our marks. A search with twice the effort, from another seed, found a lower form, by over 0.02 J/m², in 0 of 40 bare films that keep their phase. The largest gain was 0.00 J/m², or 0% of their mean surface energy. The records give the forms so found, but a film with no such start may have missed as much. One-shot gaps are wider than self-consistent ones by 10% in TiO2, 32% in CeO2, and within 5% of them in our other compounds that had both."], "members": [{"member": "antipolar orthorhombic (Pbca), (211)", "note": "A film that we count as having left this phase is 0.06 J/m² lower in r²SCAN+rVV10.", "r²SCAN+rVV10": 7.47, "one-shot HSE06": 8.23}, {"member": "cubic (Fm-3m), (111)", "r²SCAN+rVV10": 7.01, "one-shot HSE06": 7.71, "HSE06": 7.67}, {"member": "cubic P-43m (the rhombohedral R3m phase before any strain), (111)", "note": "It has left its phase, as it was cut. Its cut leaves two unlike faces."}, {"member": "monoclinic (P2₁/c), (-111)", "r²SCAN+rVV10": 7.09, "one-shot HSE06": 7.83, "HSE06": 7.79}, {"member": "monoclinic (P2₁/c), (111)", "r²SCAN+rVV10": 7.34, "one-shot HSE06": 8.08, "HSE06": 8.05}, {"member": "non-polar orthorhombic (Pbcn), (111)", "note": "A film that we count as having left this phase is 0.10 J/m² lower in r²SCAN+rVV10.", "r²SCAN+rVV10": 7.46, "one-shot HSE06": 8.2, "HSE06": 8.19}, {"member": "polar orthorhombic (Pca2₁), (111)", "note": "Its faces have over 11 μC/cm² of uncancelled charge. Its polar shift is only rough, and can be off by up to 40% of the crystal's. It's taken from its middle cations' bonded anions alone, as the film is too thin or too rearranged for their whole cages."}, {"member": "polar orthorhombic (Pmn2₁), (011)", "note": "It has left its phase, as it was cut."}, {"member": "polar orthorhombic (Pmn2₁), (110)", "note": "Its polar shift is only rough, and can be off by up to 40% of the crystal's. It's taken from its middle cations' bonded anions alone, as the film is too thin or too rearranged for their whole cages.", "r²SCAN+rVV10": 7.21, "one-shot HSE06": 7.97, "HSE06": 7.93}, {"member": "rhombohedral (R3), (111)", "note": "It has left its phase, as it was cut."}, {"r²SCAN+rVV10": 7.73, "one-shot HSE06": 8.44, "HSE06": 8.41}], "agreement": {"margin": 0.05, "all methods": {"on_each_member's_sign": {"agree": 7, "disagree": 0}, "on_each_pair's_order": {"agree": 20, "disagree": 0, "too_close_to_tell": 1}}, "one-shot HSE06 against r²SCAN+rVV10": {"on_each_member's_sign": {"agree": 7, "disagree": 0}, "on_each_pair's_order": {"agree": 20, "disagree": 0, "too_close_to_tell": 1}, "mean_difference": 0.736, "mean_absolute_difference_as_percent_of_the_mean_size": 10.0, "mean_absolute_difference_in_changes_between_members_as_percent_of_their_mean_size": 8.8}, "HSE06 against r²SCAN+rVV10": {"on_each_member's_sign": {"agree": 6, "disagree": 0}, "on_each_pair's_order": {"agree": 15, "disagree": 0}, "mean_difference": 0.7, "mean_absolute_difference_as_percent_of_the_mean_size": 9.6, "mean_absolute_difference_in_changes_between_members_as_percent_of_their_mean_size": 9.9}}}, {"quantity": "the mean surface stress, in N/m", "methods_and_checks": ["Single points, in VASP unless another code is named, on r²SCAN+rVV10 structures that the learned potential PET-MAD searched, at 0 K with static nuclei. One-shot HSE06 is HSE06's energy and levels on r²SCAN+rVV10's orbitals, without self-consistency. It hasn't been checked against measurements. A search with twice the effort, from another seed, found a lower form, by over 0.02 J/m², in 0 of 40 bare films that keep their phase. The largest gain was 0.00 J/m², or 0% of their mean surface energy. The records give the forms so found, but a film with no such start may have missed as much."], "members": [{"member": "antipolar orthorhombic (Pbca), (211)", "note": "A film that we count as having left this phase is 0.06 J/m² lower in r²SCAN+rVV10.", "r²SCAN+rVV10": 3.98}, {"member": "cubic (Fm-3m), (111)", "r²SCAN+rVV10": 5.74}, {"member": "cubic P-43m (the rhombohedral R3m phase before any strain), (111)", "note": "It has left its phase, as it was cut. Its cut leaves two unlike faces."}, {"member": "monoclinic (P2₁/c), (-111)", "r²SCAN+rVV10": 3.23}, {"member": "monoclinic (P2₁/c), (111)", "r²SCAN+rVV10": 3.79}, {"member": "non-polar orthorhombic (Pbcn), (111)", "note": "A film that we count as having left this phase is 0.10 J/m² lower in r²SCAN+rVV10.", "r²SCAN+rVV10": 1.9}, {"member": "polar orthorhombic (Pca2₁), (111)", "note": "Its faces have over 11 μC/cm² of uncancelled charge. Its polar shift is only rough, and can be off by up to 40% of the crystal's. It's taken from its middle cations' bonded anions alone, as the film is too thin or too rearranged for their whole cages."}, {"member": "polar orthorhombic (Pmn2₁), (011)", "note": "It has left its phase, as it was cut."}, {"member": "polar orthorhombic (Pmn2₁), (110)", "note": "Its polar shift is only rough, and can be off by up to 40% of the crystal's. It's taken from its middle cations' bonded anions alone, as the film is too thin or too rearranged for their whole cages.", "r²SCAN+rVV10": 4.7}, {"member": "rhombohedral (R3), (111)", "note": "It has left its phase, as it was cut."}, {"r²SCAN+rVV10": 6.0}]}, {"quantity": "the vacuum's level beside the polarisation's negative face, over that beside its positive one, in eV", "methods_and_checks": ["Single points, in VASP unless another code is named, on r²SCAN+rVV10 structures that the learned potential PET-MAD searched, at 0 K with static nuclei. One-shot HSE06 is HSE06's energy and levels on r²SCAN+rVV10's orbitals, without self-consistency. It hasn't been checked against measurements. A search with twice the effort, from another seed, found a lower form, by over 0.02 J/m², in 0 of 40 bare films that keep their phase. The largest gain was 0.00 J/m², or 0% of their mean surface energy. The records give the forms so found, but a film with no such start may have missed as much."], "members": [{"member": "polar orthorhombic (Pca2₁), (111)", "note": "Its faces have over 11 μC/cm² of uncancelled charge. Its polar shift is only rough, and can be off by up to 40% of the crystal's. It's taken from its middle cations' bonded anions alone, as the film is too thin or too rearranged for their whole cages.", "r²SCAN+rVV10": 0.82, "r²SCAN": 0.83, "PBEsol": 0.76, "LDA": 0.76}, {"member": "polar orthorhombic (Pmn2₁), (011)", "note": "It has left its phase, as it was cut.", "r²SCAN+rVV10": 0.0, "r²SCAN": 0.0, "PBEsol": 0.0, "LDA": 0.0}, {"member": "rhombohedral (R3), (111)", "note": "It has left its phase, as it was cut.", "r²SCAN+rVV10": 0.0, "r²SCAN": 0.0, "PBEsol": 0.0, "LDA": 0.0}], "agreement": {"margin": 0.05, "all methods": {"on_each_member's_sign": {"agree": 1, "disagree": 0, "too_close_to_tell": 2}, "on_each_pair's_order": {"agree": 2, "disagree": 0, "too_close_to_tell": 1}}, "r²SCAN against r²SCAN+rVV10": {"on_each_member's_sign": {"agree": 1, "disagree": 0, "too_close_to_tell": 2}, "on_each_pair's_order": {"agree": 2, "disagree": 0, "too_close_to_tell": 1}, "mean_difference": 0.00333, "mean_absolute_difference_as_percent_of_the_mean_size": 1.2, "mean_absolute_difference_in_changes_between_members_as_percent_of_their_mean_size": 1.2}, "PBEsol against r²SCAN+rVV10": {"on_each_member's_sign": {"agree": 1, "disagree": 0, "too_close_to_tell": 2}, "on_each_pair's_order": {"agree": 2, "disagree": 0, "too_close_to_tell": 1}, "mean_difference": -0.02, "mean_absolute_difference_as_percent_of_the_mean_size": 7.3, "mean_absolute_difference_in_changes_between_members_as_percent_of_their_mean_size": 7.3}, "LDA against r²SCAN+rVV10": {"on_each_member's_sign": {"agree": 1, "disagree": 0, "too_close_to_tell": 2}, "on_each_pair's_order": {"agree": 2, "disagree": 0, "too_close_to_tell": 1}, "mean_difference": -0.02, "mean_absolute_difference_as_percent_of_the_mean_size": 7.3, "mean_absolute_difference_in_changes_between_members_as_percent_of_their_mean_size": 7.3}}}, {"quantity": "the polar shift in the film's middle, as a percentage of the crystal's", "methods_and_checks": ["Single points, in VASP unless another code is named, on r²SCAN+rVV10 structures that the learned potential PET-MAD searched, at 0 K with static nuclei. One-shot HSE06 is HSE06's energy and levels on r²SCAN+rVV10's orbitals, without self-consistency. It hasn't been checked against measurements. A search with twice the effort, from another seed, found a lower form, by over 0.02 J/m², in 0 of 40 bare films that keep their phase. The largest gain was 0.00 J/m², or 0% of their mean surface energy. The records give the forms so found, but a film with no such start may have missed as much."], "members": [{"member": "polar orthorhombic (Pca2₁), (111)", "note": "Its faces have over 11 μC/cm² of uncancelled charge. Its polar shift is only rough, and can be off by up to 40% of the crystal's. It's taken from its middle cations' bonded anions alone, as the film is too thin or too rearranged for their whole cages."}, {"member": "polar orthorhombic (Pmn2₁), (011)", "note": "It has left its phase, as it was cut."}, {"member": "polar orthorhombic (Pmn2₁), (110)", "note": "Its polar shift is only rough, and can be off by up to 40% of the crystal's. It's taken from its middle cations' bonded anions alone, as the film is too thin or too rearranged for their whole cages."}, {"member": "rhombohedral (R3), (111)", "note": "It has left its phase, as it was cut."}]}]}